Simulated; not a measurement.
{"formula": "Y3Zr2NbN6", "space_group": "C2/m", "property": "orbital make-up of the electronic states", "method": {"name": "r²SCAN, with Löwdin's projections of the states", "program": "our DFT code", "known_error": "In our tests on 61 crystals, our DFT code and VASP agreed within 0.05 eV on a centre and 1 point on a share nine times in ten, but another choice of orbitals often changes a share by 10 to 60% of itself, and typically moves a centre by 0.1 eV, or by 0.3 for an early metal's d and 0.7 for a metal's p."}, "notes": ["Our DFT code projects the states on free atoms' orbitals, made orthogonal by Löwdin's method, and our own script averages over energy, so counts and shares are approximate.", "A shell's centre is the mean energy of the middle 80% of its filled states, over all its element's atoms, and its marks are the means around their 10% and 90% points. Its count includes its share of the bonds, so a formally empty shell has one too.", "What a shell has below the lowest energy that is counted, as in the 2s bands of N, O and F, is left out, so its count can be short.", "Energies are from the Fermi level, and states are counted down to −12 eV. A shell may have gaps between its marks, so its centre is a mean and needn't be a level. Weight in a distant band can pull a mark far out, and the centre too.", "Densities of states are of both spins, and are converged to about 5%, except beside narrow peaks and in dips. Those at the Fermi level are averaged over about 0.1 eV, so beside a steep edge they take in its tail.", "The rest of the states lies in shells that aren't named, such as most elements' outer s, or in no orbital, as between the atoms. Most metals' empty p shells aren't projected on, so their neighbours' counts and shares take in part of that weight.", "The d shell of Y is wide enough to take in part of the neighbours' states, so its weight in the filled states and at the Fermi level can be too high."], "values": {"filled_shells": {"Y 4d": {"electrons_per_atom": 1.6, "centre_eV": -3.94, "lower_mark_eV": -5.9, "upper_mark_eV": -0.7}, "Zr 4d": {"electrons_per_atom": 2.3, "centre_eV": -4.28, "lower_mark_eV": -6.0, "upper_mark_eV": -0.7}, "Nb 4d": {"electrons_per_atom": 3.4, "centre_eV": -3.54, "lower_mark_eV": -5.8, "upper_mark_eV": -0.3}, "N 2p": {"electrons_per_atom": 4.1, "centre_eV": -4.5, "lower_mark_eV": -5.9, "upper_mark_eV": -3.1}}, "states_at_the_fermi_level_per_eV_per_atom": 0.32, "mean_states_per_eV_per_atom_in_ranges_from_the_fermi_level": {"−1.5 to 0 eV": 0.2, "−0.3 to 0 eV": 0.3, "0 to 0.3 eV": 0.34, "0 to 1.5 eV": 0.33}, "shares_at_the_fermi_level_percent": {"Nb 4d": 41, "Zr 4d": 19, "N 2p": 19, "Y 4d": 18, "the rest": 3}, "states_at_the_fermi_level_per_eV_per_atom_of_its_element": {"Y 4d": 0.23, "Zr 4d": 0.37, "Nb 4d": 1.6, "N 2p": 0.12}}, "structure": {"cell": {"a": 5.714, "b": 9.898, "c": 5.782, "beta": 109.23}, "sites": [["Y", "2a", 0, 0, 0], ["Y", "4g", 0, 0.3342, 0], ["Zr", "4h", 0, 0.167, 0.5], ["Nb", "2d", 0, 0.5, 0.5], ["N", "4i", 0.2429, 0, 0.7318], ["N", "8j", 0.2435, 0.333, 0.73]], "relaxed_in": "r²SCAN", "starting_structure": "a calculated one from the Alexandria database"}, "ground_state": {"method": "r²SCAN", "program": "our DFT code", "energy_above_hull_meV_per_atom": 40, "magnetic_order": "none"}, "notes_on_the_results": {"notes": ["Within 1.5 eV of the Fermi level the density of states, per eV and atom and averaged over about 0.1 eV, is highest (0.51) at +1.35 eV. Within 1.5 eV of the Fermi level it is lowest (0.087) at the lower end of that range."]}, "run_times": {"this_property": ["Our DFT code, r²SCAN single point with density of states (12 atoms, 448 k-points, 2,352-point k-mesh for the density of states): 41 s on 16 vCPUs (AMD EPYC)."]}}